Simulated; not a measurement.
{"formula": "Ti4NiRu3", "space_group": "Pmmm", "property": "orbital make-up of the electronic states", "method": {"name": "r²SCAN, with Löwdin's projections of the states", "program": "our DFT code", "known_error": "In our tests on 61 crystals, our DFT code and VASP agreed within 0.05 eV on a centre and 1 point on a share nine times in ten, but another choice of orbitals often changes a share by 10 to 60% of itself, and typically moves a centre by 0.1 eV, or by 0.3 for an early metal's d and 0.7 for a metal's p."}, "notes": ["Our DFT code projects the states on free atoms' orbitals, made orthogonal by Löwdin's method, and our own script averages over energy, so counts and shares are approximate.", "A shell's centre is the mean energy of the middle 80% of its filled states, over all its element's atoms, and its marks are the means around their 10% and 90% points. Its count includes its share of the bonds, so a formally empty shell has one too.", "Energies are from the Fermi level, and states are counted down to −12 eV, or −17 for Ti 3d. A shell may have gaps between its marks, so its centre is a mean and needn't be a level. Weight in a distant band can pull a mark far out, and the centre too.", "Densities of states are of both spins, and are converged to about 5%, except beside narrow peaks and in dips. Those at the Fermi level are averaged over about 0.1 eV, so beside a steep edge they take in its tail.", "The rest of the states lies in shells that aren't named, such as most elements' outer s, or in no orbital, as between the atoms. Most metals' empty p shells aren't projected on, so their neighbours' counts and shares take in part of that weight.", "The remaining notes are on the crystal's structure and ground state.", "r²SCAN can give a metal moments that are too large, or that the real one lacks, and can choose the wrong order."], "structure": {"cell": {"a": 3.072, "b": 4.301, "c": 8.607}, "sites": [["Ti", "1a", 0, 0, 0], ["Ti", "1c", 0, 0, 0.5], ["Ti", "2r", 0, 0.5, 0.2474], ["Ni", "1f", 0.5, 0.5, 0], ["Ru", "1h", 0.5, 0.5, 0.5], ["Ru", "2s", 0.5, 0, 0.2471]], "relaxed_in": "r²SCAN", "starting_structure": "a calculated one from the Alexandria database"}, "values": {"filled_shells": {"Ti 3d": {"electrons_per_atom": 2.8, "centre_eV": -2.59, "lower_mark_eV": -4.5, "upper_mark_eV": -0.5}, "Ni 3d": {"electrons_per_atom": 8.7, "centre_eV": -2.73, "lower_mark_eV": -4.0, "upper_mark_eV": -1.4}, "Ru 4d": {"electrons_per_atom": 7.4, "centre_eV": -3.07, "lower_mark_eV": -4.6, "upper_mark_eV": -1.6}}, "states_at_the_fermi_level_per_eV_per_atom": 0.35, "mean_states_per_eV_per_atom_in_ranges_from_the_fermi_level": {"−1.5 to 0 eV": 0.54, "−0.3 to 0 eV": 0.52, "0 to 0.3 eV": 0.34, "0 to 1.5 eV": 1.26}, "shares_at_the_fermi_level_percent": {"Ti 3d": 56, "Ru 4d": 15, "Ni 3d": 10, "the rest": 19}, "states_at_the_fermi_level_per_eV_per_atom_of_its_element": {"Ti 3d": 0.39, "Ni 3d": 0.28, "Ru 4d": 0.14}}, "ground_state": {"method": "r²SCAN", "program": "our DFT code", "energy_above_hull_meV_per_atom": 31, "magnetic_order": "antiferromagnetic"}, "notes_on_the_results": {"notes": ["Within 1.5 eV of the Fermi level the density of states, per eV and atom and averaged over about 0.1 eV, is highest (2.33) at +1.20 eV. Within 1.5 eV of the Fermi level it is lowest (0.31) at −0.80 eV."]}, "run_times": {"this_property": ["Our DFT code, r²SCAN single point with density of states (16 atoms, 8×8×8 k-mesh, 14×14×14 k-mesh for the density of states, spin-polarised): 1.9 min on 16 vCPUs (AMD EPYC)."]}}